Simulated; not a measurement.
{"material": "amorphous Ta₇₁N₂₉", "nominal_atomic_percent": {"N": 29.0, "Ta": 71.0}, "how_its_cells_were_made": "The learned potential PET-MAD-S 1.6 cooled 6 melts of about 100 atoms (starting temperature 4400 to 4500 K) at 98 to 880 K/ps, with its pressure corrected to DFT's, to 45% of their starting temperature, and then to 300 K in a few ps. VASP, in r²SCAN at one k-point, without spin, then relaxed each glass's atoms and volume at 0 K. Springs keep nitrogen atoms from pairing while a cell is hot, so a real melt might lose that nitrogen as gas. So fast a quench leaves more disorder than a real glass has, and the composition may really crystallise or unmix.", "cell": "Number 6 of 6. One cell's values scatter about the glass's.", "atoms_in_the_cell": {"N": 29, "Ta": 71}, "structure": {"method": "A learned potential's quench, relaxed in r²SCAN by VASP.", "cubic_cell_side_angstrom": 11.395, "positions_angstrom": {"N": [[3.42, 0.76, 0.35], [1.89, 5.49, 3.55], [4.09, 6.86, 4.39], [7.78, 8.01, 4.32], [2.96, 2.25, 4.29], [2.73, 6.44, 9.87], [5.0, 0.23, 7.88], [9.6, 2.24, 1.47], [1.46, 8.7, 1.59], [0.1, 1.48, 6.94], [5.1, 1.28, 2.46], [0.82, 6.65, 6.42], [3.41, 3.91, 1.51], [3.79, 9.16, 2.78], [2.79, 1.35, 6.94], [6.37, 2.21, 11.39], [3.86, 2.3, 9.44], [9.13, 0.06, 7.84], [11.23, 3.51, 8.87], [0.64, 5.92, 0.33], [6.94, 11.0, 4.34], [10.52, 5.98, 2.58], [7.27, 4.79, 10.3], [6.34, 6.0, 7.62], [5.49, 6.96, 11.04], [10.87, 4.11, 4.88], [1.27, 9.4, 7.53], [7.58, 10.08, 0.9], [9.07, 6.76, 10.43]], "Ta": [[8.5, 11.39, 5.79], [1.55, 7.62, 11.2], [5.95, 8.59, 1.0], [8.52, 9.34, 7.88], [9.15, 4.51, 5.92], [8.61, 6.72, 2.98], [7.06, 6.95, 9.51], [6.63, 9.19, 5.55], [2.67, 6.09, 5.66], [5.9, 7.22, 3.65], [8.11, 3.29, 0.32], [7.26, 4.2, 8.16], [5.52, 3.54, 10.18], [6.78, 5.72, 0.88], [7.18, 0.77, 8.45], [5.35, 3.17, 1.55], [5.68, 9.66, 7.99], [1.78, 7.42, 8.21], [10.44, 8.12, 9.6], [2.83, 2.85, 11.07], [3.92, 5.62, 0.06], [10.09, 5.78, 0.57], [1.71, 0.73, 5.1], [10.31, 6.96, 7.18], [7.04, 9.98, 10.26], [2.94, 3.27, 6.13], [9.61, 5.07, 9.21], [1.47, 10.04, 9.52], [1.85, 10.28, 3.0], [9.11, 0.22, 0.87], [4.08, 4.95, 3.31], [2.98, 10.7, 7.29], [2.94, 1.39, 2.35], [10.6, 10.81, 3.87], [7.66, 6.71, 6.14], [1.26, 0.64, 0.02], [10.78, 2.63, 10.92], [5.46, 4.74, 6.02], [5.52, 0.25, 5.84], [4.18, 0.23, 9.87], [11.34, 9.89, 0.69], [1.5, 1.95, 8.5], [0.54, 4.55, 7.1], [8.78, 8.37, 0.45], [6.26, 0.41, 0.89], [3.4, 5.0, 8.44], [1.5, 4.62, 1.57], [7.37, 2.51, 5.91], [4.9, 2.37, 7.65], [4.19, 8.28, 9.98], [4.83, 7.31, 7.14], [9.6, 8.71, 5.21], [11.01, 8.18, 2.73], [10.11, 11.19, 9.75], [3.79, 9.0, 5.02], [5.04, 2.37, 4.26], [11.13, 10.81, 7.11], [9.78, 2.2, 7.98], [9.9, 3.93, 2.81], [1.02, 4.86, 10.0], [1.26, 3.52, 4.08], [8.19, 1.52, 3.2], [10.46, 1.97, 5.16], [1.13, 8.82, 5.54], [7.09, 4.38, 3.49], [5.11, 10.69, 3.21], [3.28, 10.01, 0.73], [0.02, 1.55, 2.33], [7.96, 9.82, 2.98], [2.53, 7.42, 2.88], [11.39, 6.16, 4.46]]}}, "density": {"method": "The volume that VASP's r²SCAN gave after the learned potential's quench.", "known_error": "Against 31 measured amorphous metals it was 3% high on average, and its root-mean-square error in a change was 9%.", "g_per_cm3": 14.9}, "resistivity": {"method": "Calculated by the Kubo–Greenwood formula, in r²SCAN without spin, by our plane-wave PAW DFT code, at 500 eV on a shifted 3×3×3 mesh. The formula's delta function is broadened to a half-width of 0.1 eV at 1/e of its height. The conductivity is averaged over the axes. The structure is VASP's relaxed one, with no thermal motion, so the temperature enters only by the Fermi function. Spin–orbit coupling, localisation beyond the cell, and a real sample's impurities, voids and surfaces are left out.", "known_error": "It narrowly missed our bar on 93 measured amorphous metals with under 40% of Mn, Fe and Co. It was about 10% low on average, and the root-mean-square error of the logarithm was 26% (32% among films), against 53% for one constant. By a split made afterwards, the 71 that are based on transition metals give 21% against 28%, with 83% of clearly different pairs in the right order, where our bar is 85%. All ten that measure over 300 µΩ cm came out at 0.4 to 0.7 of that. Only one of the 93 held nitrogen, and none was a boride or phosphide of an early transition metal.", "at_300_k_microohm_cm": 211.0, "at_other_broadenings_microohm_cm": {"0.05 eV": 215.0, "0.2 eV": 208.0, "0.4 eV": 200.0}, "notes_on_the_results": {"cautions": ["The ten checked alloys that were calculated at over 200 µΩ cm came out at 0.5 to 1.4 of their measured values, and mostly too low."]}}, "density_of_states": {"method": "Our sums over the same levels, in r²SCAN without spin, by our plane-wave PAW DFT code, each broadened by exp(−x²/s²) with s = 0.15 eV, and counting both spins.", "known_error": "It wasn't checked against measurements. A measured Sommerfeld coefficient is larger than the bare one, by the electrons' coupling to vibrations and spins.", "at_the_fermi_level_per_ev_and_atom": 0.48}, "run_times": ["r²SCAN ground state and Kubo–Greenwood sums in our DFT code (100 atoms): 237 s on 16 vCPUs (AMD EPYC)."]}